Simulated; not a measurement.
{"formula": "Pd8Sn2Bi", "space_group": "Immm", "property": "relaxed structure and formation energy", "method": {"name": "r²SCAN", "program": "dft", "known_error": "On alloys and other crystals with few anions or none in our tests, it missed measured formation enthalpies by 0.05 eV per atom and volumes by 1.5% on average. Its competing phases and elements may have used any of our builds. Put on one zero, their energies agreed within 0.13 meV per atom in nine of ten, but about one magnetic run in fifty ended in another state."}, "notes": ["A learned potential took the relaxation's first steps, and DFT finished it. No distortion of lower symmetry was looked for, except any that an order of spins or orbitals brings, so the crystal may be unstable against one.", "The values with spin–orbit coupling rest on a further run, with no atom moved. All the others leave it out. In our tests on four compounds of Pb, formation energies lay 0.12 eV per atom below measured enthalpies on average without the coupling, and 0.03 below with it.", "The hull is built from a list of measured and predicted phases of these elements, in the same method. Most of those were relaxed by a learned potential and then loosely by DFT, which in a few left the potential's cell as it was.", "In our tests the cohesive energies of 22 transition metals missed by 0.4 eV per atom on average, and a compound carries its elements' errors in proportion.", "Without spin–orbit coupling, which lowers free atoms of Tl, Pb, Bi and Po, the cohesive energy is too high.", "The states at the Fermi level are averaged over about 0.1 eV.", "A label such as Pd1 counts that element's sites, in the structure's order.", "The formation energy is relative to fcc Pd (ferromagnetic in r²SCAN, unlike the real metal; the moments lower that metal by about 10 meV per Pd atom), grey Sn and rhombohedral Bi.", "Our list of phases has no other structure of this formula, so none was compared.", "r²SCAN puts grey tin, the reference for Sn, about 0.1 eV per atom too far below white tin, the metal (against the real difference in Mehl et al., arXiv:2010.07168). So a metal's formation energy can be about 0.1 eV too high for each Sn atom, as our fit to measured intermetallics also finds, with a wide scatter. That changes its energy above the hull only where elemental Sn is a competing phase."], "values": {"formation_energy_eV_per_atom": -0.388, "energy_above_hull_meV_per_atom": 48, "cohesive_energy_eV_per_atom": 4.17, "band_gap_eV": 0.0, "states_at_fermi_level_per_eV_per_atom": 0.38, "unenhanced_sommerfeld_coefficient_mJ_per_K2_per_mol_of_atoms": 0.89, "density_g_per_cm3": 11.35, "volume_Å3_per_atom": 17.26, "magnetic_order": "none", "formation_energy_with_spin_orbit_eV_per_atom": -0.366, "band_gap_with_spin_orbit_eV": 0.0, "states_at_fermi_level_with_spin_orbit_per_eV_per_atom": 0.36, "dimensions_of_bonding": 3, "is_polar": false, "nearest_neighbours_Å": {"Pd–Sn": 2.68, "Pd–Pd": 2.81, "Pd–Bi": 2.82}, "neighbours": {"Pd1": "2 Sn at 2.68 Å, 7 Pd (4 at 2.90, 2 at 2.94 and 1 at 3.08 Å) and 2 Bi at 3.01 Å", "Pd2": "8 Pd (2 at 2.81, 4 at 2.86 and 2 at 2.94 Å), 2 Bi at 2.82 Å and 2 Sn at 2.90 Å [cuboctahedron]", "Pd3": "3 Sn (2 at 2.70 and 1 at 2.79 Å), 7 Pd at 2.81 to 2.94 Å and 1 Bi at 2.86 Å", "Sn": "10 Pd at 2.68 to 2.90 Å", "Bi": "12 Pd (4 at 2.82, 4 at 2.86 and 4 at 3.01 Å) [cuboctahedron]"}, "shortest_distances_of_other_pairs_Å": {"Sn–Bi": 3.99}, "lowest_mixture_of_other_formulas": [{"formula": "Pd3Sn", "space_group": "Pm-3m", "share_of_atoms": 0.727, "formation_energy_eV_per_atom": -0.5, "structure_is_from": "the Materials Project"}, {"formula": "Pd5Bi2", "space_group": "C2/m", "share_of_atoms": 0.212, "formation_energy_eV_per_atom": -0.256, "structure_is_from": "the Materials Project"}, {"formula": "PdBi", "space_group": "P6_3/mmc", "share_of_atoms": 0.061, "formation_energy_eV_per_atom": -0.298, "structure_is_from": "the Materials Project"}], "energy_above_that_mixture_meV_per_atom": 48}, "structure": {"cell": {"a": 4.096, "b": 7.494, "c": 12.37}, "sites": [["Pd", "4g", 0, 0.2944, 0], ["Pd", "4i", 0, 0, 0.1572], ["Pd", "8l", 0, 0.2334, 0.3348], ["Sn", "4j", 0.5, 0, 0.3229], ["Bi", "2b", 0, 0.5, 0.5]], "relaxed_in": "r²SCAN", "before_relaxation": {"source": "a calculated one from the Alexandria database", "space_group": "Immm", "cell": {"a": 4.143, "b": 7.603, "c": 12.407}, "sites": [["Pd", "4g", 0, 0.2964, 0], ["Pd", "4i", 0, 0, 0.1558], ["Pd", "8l", 0, 0.2331, 0.3348], ["Sn", "4j", 0.5, 0, 0.3216], ["Bi", "2b", 0, 0.5, 0.5]]}}, "notes_on_the_results": {"notes": ["No lower state came from starting with parallel spins."]}, "run_times": {"relaxation_and_ground_state": ["The learned potential PET-MAD, first guess at the structure, which DFT may not use (11 atoms): 20 s on 4 vCPUs (AMD EPYC).", "r²SCAN single point, 5 runs (11 atoms): from 29 s (192 k-points, light settings) to 70 s (480 k-points) on 4 vCPUs (Intel Xeon), summing to 3.9 min.", "r²SCAN relaxation (11 atoms, 225 k-points, 6 steps): 15 s on 16 vCPUs (Intel Xeon).", "r²SCAN single point with band energies (11 atoms, 240 k-points, bands at 193 k-points): 20 s on 16 vCPUs (Intel Xeon).", "r²SCAN single point with density of states (11 atoms, 135 k-points, 1,080-point k-mesh for the density of states): 20 s on 16 vCPUs (Intel Xeon).", "r²SCAN+SOC single point with density of states (11 atoms, 135 k-points, 1,080-point k-mesh for the density of states): 34 s on 16 vCPUs (AMD EPYC).", "Together these used 41 vCPU-minutes."]}}